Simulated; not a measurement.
{"formula": "ZnSiP2", "space_group": "I-42d", "property": "relaxed structure and ground state", "method": {"name": "B3LYP", "program": "dft", "in_general": "The crystal is relaxed with density functional theory in a plane-wave PAW code, using B3LYP, a hybrid functional that was fitted to molecules, with a fifth of exact exchange, with spin. DFT starts from a learned potential's guess (PET-MAD or PET-OMat) where that lies near the starting structure, and from the starting structure too where the guess goes far. A few collinear magnetic orders are tried wherever a moment survives, and the relaxation keeps the starting symmetry unless such an order lowers it. All this is at 0 K, for perfectly ordered crystals, without zero-point energy, spin–orbit coupling, a Hubbard U or long-range dispersion forces. Here r²SCAN relaxes each crystal first and searches its magnetic orders. B3LYP then relaxes it again on a coarser k-mesh, and its energy is corrected to the usual mesh by the change that r²SCAN shows between the two. In HSE06, where we tested it, that leaves an error of about 2 meV per atom in an insulator, and up to 20 in a metal. Where both functionals give a crystal no moments and a gap of over 0.15 eV, and r²SCAN shows that the coarser mesh displaces its structure, that is corrected in the same way."}, "structure": {"cell": {"a": 5.463, "c": 10.585}, "sites": [["Zn", "4a", 0, 0, 0], ["Si", "4b", 0, 0, 0.5], ["P", "8d", 0.2708, 0.25, 0.125]], "relaxed_in": "B3LYP", "starting_structure": "a calculated one from the Open Quantum Materials Database", "before_relaxation": {"space_group": "I-42d", "cell": {"a": 5.412, "c": 10.493}, "sites": [["Zn", "4a", 0, 0, 0], ["Si", "4b", 0, 0, 0.5], ["P", "8d", 0.2675, 0.25, 0.125]]}}, "values": {"volume_Å3_per_atom": 19.75, "density_g_per_cm3": 3.27, "formation_energy_eV_per_atom": -0.414, "band_gap_eV": 2.68, "least_direct_gap_eV": 2.68, "magnetic_order": "none"}, "notes_on_the_results": {"notes": ["Relaxed ZnSiP₂: space group I-42d, 8 atoms in the primitive cell, 19.75 Å³ per atom, 3.27 g/cm³", "Neighbours: Zn has 4 P at 2.41 Å [ZnP₄ tetrahedron]. Si has 4 P at 2.28 Å [SiP₄ tetrahedron]. P has 2 Si at 2.28 Å and 2 Zn at 2.41 Å. The shortest Zn–Zn distance is 3.80 Å, Zn–Si 3.80 Å and Si–Si 3.80 Å.", "Formation energy: −0.414 eV per atom, from hcp Zn (space group P6_3/mmc), Si (space group Fd-3m) and black P (space group Cmce; measured enthalpies start from red P or else from white P, which lies higher).", "Magnetism: no moments.", "r²SCAN had relaxed the crystal to 18.91 Å³ per atom.", "Band gap (B3LYP): 2.68 eV, direct, at Γ. On this structure r²SCAN's gap is 1.65 eV, and direct."]}, "run_times": {"this_calculation": ["r²SCAN single point, 4 runs (8 atoms): from 2 s (32 k-points) to 19 s (75 k-points, spin-polarised) on 4 vCPUs, summing to 34 s.", "r²SCAN relaxation (8 atoms, 75 k-points, 4 steps): 10 s on 4 vCPUs (AMD EPYC).", "B3LYP relaxation (8 atoms, 32 k-points, 6 steps): 48 s on 16 vCPUs (AMD EPYC).", "r²SCAN single point with band energies, 2 runs (8 atoms, 75 k-points): 4 s (bands at 11 k-points) and 8 s (bands at 61 k-points) on 4 vCPUs (AMD EPYC).", "B3LYP single point with band energies (8 atoms, 75 k-points, bands at 4 k-points): 45 s on 16 vCPUs (AMD EPYC).", "Together these used 29 vCPU-minutes."]}}